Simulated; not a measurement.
{"formula": "Ti3Mn2Au", "space_group": "P4/mmm", "property": "magnetic ordering temperature, exchange couplings and magnons", "method": {"name": "r²SCAN linear response, with a classical Monte Carlo", "program": "The DFT code and UppASD 6.0.2"}, "notes": ["The spins are turned slightly, with all the electrons free to relax, and the energy is mapped on E = −Σ J e·e over pairs of unit vectors, so a positive J favours parallel spins.", "The Curie–Weiss temperature is much rougher than an ordering temperature, and can have the wrong sign where couplings compete.", "A coupling's neighbours are the number of such pairs that an atom of its first site has, on average.", "An element's sites are numbered as they come in the structure.", "The values leave out spin–orbit coupling.", "The remaining notes are on the crystal's structure and ground state.", "r²SCAN can give a metal moments that are too large, or that the real one lacks, and can choose the wrong order."], "caution": "Some of these results are doubtful; see the notes after them.", "values": {"neel_temperature_K": 1370, "mean_field_temperature_K": 1760, "curie_weiss_temperature_K": 1630, "model_keeps_the_order": true, "magnon_bandwidth_meV": 487, "fastest_magnon_speed_km_per_s": null, "slowest_magnon_speed_km_per_s": null, "mean_spins_by_hirshfeld_partitioning_μB": {"Mn": 2.52}, "chief_couplings": [{"pair": "Mn–Mn", "distance_Å": 3.04, "neighbours": 4, "spins": "parallel", "J_meV": 47.4}, {"pair": "Mn–Mn", "distance_Å": 3.1, "neighbours": 1, "spins": "parallel", "J_meV": 65.3}, {"pair": "Mn–Mn", "distance_Å": 4.29, "neighbours": 4, "spins": "parallel", "J_meV": 15.3}, {"pair": "Mn–Mn", "distance_Å": 4.34, "neighbours": 4, "spins": "parallel", "J_meV": 12.2}, {"pair": "Mn–Mn", "distance_Å": 5.3, "neighbours": 4, "spins": "parallel", "J_meV": 7.7}, {"pair": "Mn–Mn", "distance_Å": 6.07, "neighbours": 4, "spins": "parallel", "J_meV": 10.8}, {"pair": "Mn–Mn", "distance_Å": 6.92, "neighbours": 1, "spins": "opposed", "J_meV": -3.6}, {"pair": "Mn–Mn", "distance_Å": 10.02, "neighbours": 2, "spins": "opposed", "J_meV": -2.0}]}, "structure": {"cell": {"a": 3.036, "c": 10.021}, "sites": [["Ti", "1a", 0, 0, 0], ["Ti", "2g", 0, 0, 0.313], ["Mn", "2h", 0.5, 0.5, 0.1548], ["Au", "1d", 0.5, 0.5, 0.5]], "relaxed_in": "r²SCAN", "starting_structure": "a calculated one from the Open Quantum Materials Database"}, "ground_state": {"method": "r²SCAN", "program": "dft", "energy_above_hull_meV_per_atom": null, "magnetic_order": "antiferromagnetic"}, "repeats": [{"of": "the spins' linear response", "report": ["It gave no result. No other code that we have gives this response for a metal."]}], "notes_on_the_results": {"notes": ["In this calculation it is a metal. The moments on Ti1 (1.24 μB) and Ti2 (0.91 μB) count as induced, and not as spins. Induced moments are by Hirshfeld's partitioning. The spins of Mn are given the atoms' own moments, by Hirshfeld's partitioning, since the DFT code's figure for the moment that turns with each is much smaller, or of the other sign. The magnons depend on that choice, and are rough.", "All of one atom's couplings add up to: Mn +455 meV. In such a sum each counts as positive where it favours this order. The model fades them out between 12 and 24 Å, and each sum is of the faded ones, though the chief couplings are given whole. In the model, parallel spins lie 16 meV per spin above this order, with the structure held.", "In the model this order is stable against every small turn, so no spiral, canting or other order lies lower.", "The magnons are from linear spin-wave theory without anisotropy. The higher magnons would be broadened by the electrons' spin flips.", "The response is on a k-mesh of 768 points, with a smearing of 0.1 eV.", "A metal's distant couplings converge slowly. In our test on 142 metals of up to 16 atoms, by the force theorem, a k-mesh 1.5 times as fine, with the couplings faded out by 36 Å, changed the mean-field temperature by a median 1%. It changed those stiffnesses and magnon speeds that we would give as values by a median 3%, and one in ten by over 14%, and it reversed the order's stability against small turns in 9 of the metals.", "The state that began with all its spins parallel has lost its moments, and lies 7.5 meV per spin above this order in r²SCAN, which is far less than parallel spins do in the model. The long magnons' speed rests on that energy, so the model's, 20 to 26 km/s, isn't given as a value.", "The remaining notes are on the crystal's structure and ground state.", "The energy above the hull isn't given, since it didn't pass our checks."]}, "run_times": {"this_property": ["r²SCAN single point (12 atoms, 98 k-points, spin-polarised, light settings): 7 s on 4 vCPUs (AMD EPYC).", "r²SCAN single point with exchange couplings (12 atoms, 768 k-points, spin-polarised): 16 min on 16 vCPUs (Intel Xeon).", "UppASD, classical Heisenberg Monte Carlo temperature scan with the model's ground state and spin waves (4 spins and 2,506 couplings per cell, supercells of some thousands of spins): 9.9 min on 4 vCPUs (AMD EPYC).", "Together these used 4.9 vCPU-hours."]}}